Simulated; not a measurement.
{"formula": "Sr4SbAs", "space_group": "P4/mmm", "property": "electric field gradients and quadrupole couplings", "method": {"name": "r²SCAN+rVV10", "program": "dft", "known_error": "In our tests on 74 crystals, 83 quadrupole couplings of various elements lay typically 10% from the measured ones, and within 25% four times in five, though small ones can be far off."}, "notes": ["The gradients are for atoms at rest. Vzz is the tensor's principal value of largest size. A coupling is the size of eQVzz/h, for the isotope's tabulated quadrupole moment Q (Stone, IAEA, INDC(NDS)-0833, 2021).", "Spin–orbit coupling is left out, which can move the gradients at and beside Sb. In our tests it moved some heavy elements' by next to nothing, and Bi's in Bi₂Se₃ by over half."], "caution": "Some of these results are doubtful; see the notes after them.", "structure": {"cell": {"a": 5.354, "c": 7.625}, "sites": [["Sr", "4i", 0, 0.5, 0.2632], ["Sb", "1a", 0, 0, 0], ["As", "1d", 0.5, 0.5, 0.5]], "relaxed_in": "r²SCAN+rVV10", "starting_structure": "a calculated one from the Alexandria database"}, "values": {"sites": {"Sr": {"Vzz_1e21_V_per_m2": -0.52, "asymmetry": 0.34, "isotope": "87Sr", "quadrupole_coupling_size_MHz": 3.83, "highest_NQR_line_MHz": 0.632}, "Sb": {"Vzz_1e21_V_per_m2": 0.21, "asymmetry": 0.0, "isotope": "121Sb", "quadrupole_coupling_size_MHz": 2.69, "highest_NQR_line_MHz": 0.808}, "As": {"Vzz_1e21_V_per_m2": 0.15, "asymmetry": 0.0, "Vzz_axis": "along c", "isotope": "75As", "quadrupole_coupling_size_MHz": 1.15, "highest_NQR_line_MHz": 0.577}}}, "ground_state": {"method": "r²SCAN+rVV10", "program": "dft", "energy_above_hull_meV_per_atom": 107, "magnetic_order": "none"}, "notes_on_the_results": {"notes": ["At As, a coarser mesh of k-points changes the gradient by 19%.", "By Löwdin's projections, As's p orbital along the axis of Vzz holds 1.35 electrons, and the two across it 1.34 each on average. These counts move charge from anions to cations, so they compare only between sites with like neighbours, and to about 0.03 electron. In our tests an imbalance of under 0.2 electron followed the gradient poorly.", "At Sr and Sb, a coarser mesh of k-points may change the gradient by up to a quarter, or by 0.04 × 10²¹ V/m² where it is small."]}, "run_times": {"this_property": ["r²SCAN+rVV10 single point with electric field gradients (6 atoms, 1,792 k-points): 14 s on 16 vCPUs (AMD EPYC).", "r²SCAN+rVV10 single point with electric field gradients (6 atoms, 864 k-points): 39 s on 4 vCPUs (Intel Xeon).", "r²SCAN+rVV10 single point (6 atoms, 392 k-points): 31 s on 4 vCPUs (Intel Xeon).", "Together these used 8.4 vCPU-minutes."]}}